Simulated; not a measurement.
{"material": "amorphous SiO₂/largely crystalline HfO₂ with an oxide layer of 75% Ti and 25% Ga", "family": "dipole layers between amorphous silica and largely crystalline hafnia", "design": {"dopant": "Ga", "codopant": "Ti", "share": 75}, "added_cations_1e14_per_cm2": {"Ga": 1.81, "Ti": 5.44}, "method": "Learned potentials made this structure. NEP89 quenched the two films, and PET-MAD relaxed them, and then, with every mass set to 25 u, melted the middle of the stack at 5000 K, held it at 3200 K for 4.5 ps, cooled it to 1400 K in 9 ps and then to 100 K, and relaxed it. r²SCAN at 500 eV (PAW, Γ point, dipole correction) then relaxed it for up to 12 steps, towards 0.12 eV/Å. Atoms tagged 0 stayed where the potentials put them, and those tagged 2 moved as one body. The undoped stacks' and crystalline oxides' values were calculated beforehand in the DFT code, with the same PAW files. A threshold shift is the vacuum step of a blank, which is the same stack with a layer of HfO₂, less this stack's.", "check_against_measurements": "This method missed its check: for six elements, differences between mean shifts were 0.32 V off, where 0.25 was allowed and predicting no change gives 0.44. That supports a large change's direction, and not its size. The other quantities are unchecked. No measured shift was compared for Ga. Measured with Ti alone, in other stacks: about +0.25 V for 1 nm of its oxide (Maeng et al., Applied Physics Letters 96, 082905, 2010).", "limits": "There is no silicon channel, gate metal or fixed charge, and the layer was put at the interface by hand. The potentials have no explicit long-range electrostatics. PET-MAD's energies favour large dipoles more than r²SCAN's do, so it probably exaggerates differences between layers. The slab's free faces can set its gap. The melt's height is fixed by an assumed volume for each oxide, which the added thickness mostly repeats.", "note": "This is one small glass. Its step scatters from glass to glass by 0.6 to 1.2 V, depending on the layer, so only the mean of many is a prediction. A state's shares are as the DFT code divides it among the atoms, and another division would give other shares.", "zero_of_the_shifts": "The blank only adds HfO₂ to HfO₂, which should shift nothing, yet its vacuum step lies 0.26 ± 0.05 V from that of the stack with no layer, for an unknown cause. So the zero of these shifts is unsure by about that much, and those from the blank were mostly more negative than the measured ones.", "threshold_shift_of_all_cells_V": {"mean": 0.003, "standard_error": 0.065, "cells": 126, "mean_from_the_stack_with_no_layer": 0.259}, "r2SCAN": {"vacuum_step_hafnia_less_silica_eV": -1.136, "slab_gap_eV": 3.01, "highest_filled_state_shares": {"Si": 0.0, "O": 0.95, "Hf": 0.05, "Ti": 0.0, "Ga": 0.0}, "lowest_empty_state_shares": {"Si": 0.0, "O": 0.22, "Hf": 0.02, "Ti": 0.75, "Ga": 0.0}, "threshold_shift_V": -0.885, "largest_force_left_eV_per_angstrom": 0.117, "dopants": {"Ga": {"effective_coordination_number": 3.88, "oxygen_bond_angstrom": 1.838, "share_of_its_oxygens_on_Si": 0.25, "share_of_its_oxygens_on_Hf": 0.62}, "Ti": {"effective_coordination_number": 4.21, "oxygen_bond_angstrom": 1.847, "share_of_its_oxygens_on_Si": 0.29, "share_of_its_oxygens_on_Hf": 0.57}}, "Si_O_Si_bridges": 44, "oxygens_on_one_Si": 8, "O_O_bonds": 0}, "structure_from_the_learned_potentials": {"cell_angstrom": [10.5, 10.5, 29.0], "elements": "Si O O Si O O Si O O O O O O O O O O O Si Si O Si O O O O Si Si O O Si O O Si Si O Si O Si Si O O O O Si Si O O O O O O O Si Si O O O Si Si Si O O Si O O O Si O O O Si O Hf Hf O Hf O O O Hf O O Hf O O O O O O Hf Hf Hf O O O O Hf O Hf Hf O O Hf Hf O O Hf O Hf Hf O Hf O Hf O Hf O O O O O Hf O O Hf O O O Hf O O O O O O O O O O O Hf O Hf O Ti Ga O O O O O Ga O O Ti O Ti O O O O Ti O O Ti Ti", "tags": "11011001011100100110111101100100010001010000011110010010001101101000101011122212211221222112121122221112122112222112111122112212112121122122111211111111111111111111111", "positions_angstrom": [[4.314, 0.441, 11.496], [3.724, 6.508, 9.969], [6.627, 9.704, 5.473], [9.98, 0.939, 11.081], [5.989, 6.181, 11.659], [6.718, 4.893, 7.667], [4.509, 2.993, 8.38], [5.886, 2.916, 9.217], [7.6, 8.615, 7.765], [0.126, 0.935, 12.582], [3.78, 7.198, 12.506], [6.647, 9.363, 10.337], [5.556, 5.339, 5.33], [1.045, 4.351, 5.99], [4.127, 10.138, 10.064], [8.348, 3.036, 8.33], [1.243, 9.675, 5.604], [7.546, 4.527, 10.312], [10.39, 6.28, 10.972], [0.204, 8.68, 6.38], [3.426, 10.009, 12.472], [7.21, 10.187, 11.646], [2.215, 3.3, 13.409], [0.61, 7.575, 10.27], [4.457, 6.346, 7.449], [8.392, 0.686, 11.149], [4.352, 6.111, 11.451], [7.862, 9.688, 6.55], [9.864, 2.401, 6.293], [10.477, 5.009, 9.975], [4.021, 10.445, 8.489], [7.293, 3.114, 5.882], [2.915, 6.08, 5.356], [0.59, 3.509, 9.864], [3.371, 5.82, 8.512], [4.822, 3.277, 6.8], [7.117, 3.914, 8.91], [0.383, 10.346, 10.247], [1.555, 5.878, 6.246], [7.364, 6.039, 10.821], [3.652, 4.265, 8.929], [3.831, 10.454, 5.369], [1.917, 5.953, 7.827], [3.85, 1.557, 8.579], [6.113, 4.17, 6.328], [2.962, 3.328, 11.963], [7.099, 6.921, 9.505], [1.606, 8.077, 14.073], [5.851, 0.498, 12.024], [1.891, 1.73, 6.222], [5.171, 9.845, 7.508], [1.878, 3.472, 10.795], [8.015, 0.734, 7.038], [0.844, 2.901, 6.726], [0.664, 6.759, 13.758], [9.223, 9.119, 5.872], [2.683, 10.059, 7.654], [0.941, 3.118, 8.34], [0.02, 8.913, 9.568], [7.516, 8.451, 9.341], [2.395, 0.167, 6.167], [9.658, 7.177, 14.0], [7.793, 9.32, 12.852], [8.362, 2.306, 6.859], [3.759, 1.952, 11.619], [4.749, 7.971, 5.45], [0.517, 7.113, 5.988], [4.431, 6.442, 5.835], [8.976, 8.758, 9.891], [0.293, 8.938, 7.987], [10.087, 2.404, 10.451], [5.069, 9.499, 5.909], [5.532, 8.659, 17.745], [6.491, 2.112, 19.525], [9.095, 0.422, 18.385], [3.685, 9.091, 21.851], [4.802, 7.342, 22.14], [6.168, 0.34, 23.612], [2.334, 3.571, 19.844], [3.684, 5.596, 21.852], [4.8, 0.341, 22.137], [1.269, 5.679, 14.796], [4.411, 1.98, 15.529], [7.466, 9.085, 23.241], [3.685, 2.094, 21.85], [10.31, 7.603, 19.892], [8.936, 5.588, 21.852], [6.212, 2.086, 21.654], [8.61, 0.335, 23.662], [2.262, 10.327, 14.819], [1.448, 8.92, 16.234], [2.217, 9.09, 23.244], [1.172, 5.722, 17.021], [3.361, 3.843, 23.664], [0.082, 7.47, 16.86], [5.089, 3.814, 20.019], [8.61, 3.834, 23.661], [4.8, 3.844, 22.138], [8.615, 7.337, 23.668], [7.462, 2.085, 23.238], [1.046, 9.156, 19.631], [7.735, 1.81, 17.74], [2.325, 0.345, 19.926], [2.215, 2.092, 23.24], [4.001, 7.132, 18.151], [0.919, 3.842, 23.614], [8.937, 9.085, 21.851], [9.099, 7.075, 18.329], [1.098, 1.902, 15.435], [10.054, 7.337, 22.143], [10.05, 3.837, 22.138], [0.966, 9.08, 21.66], [7.465, 5.586, 23.241], [7.622, 7.201, 19.802], [6.647, 8.978, 19.538], [3.366, 7.344, 23.67], [1.294, 1.997, 19.485], [5.292, 2.472, 17.918], [3.95, 4.608, 11.887], [5.128, 0.197, 19.8], [6.213, 9.083, 21.656], [6.173, 7.337, 23.614], [3.649, 3.862, 18.418], [10.135, 2.329, 18.358], [6.169, 3.84, 23.612], [2.214, 5.592, 23.244], [2.66, 2.015, 17.864], [0.962, 2.085, 21.656], [6.574, 0.371, 15.837], [8.817, 3.819, 17.48], [6.213, 5.587, 21.656], [2.591, 5.7, 18.468], [0.963, 5.586, 21.658], [10.209, 5.285, 18.33], [3.251, 10.15, 17.01], [3.361, 0.343, 23.662], [8.934, 2.084, 21.848], [2.549, 4.119, 16.385], [0.923, 7.336, 23.619], [0.919, 0.342, 23.613], [4.732, 8.728, 14.752], [6.494, 5.47, 19.476], [5.098, 7.31, 19.945], [10.051, 0.336, 22.138], [2.679, 7.397, 16.558], [3.405, 8.6, 13.558], [8.714, 8.671, 14.263], [0.505, 9.948, 17.764], [7.617, 0.354, 19.805], [10.268, 0.31, 20.048], [0.795, 6.061, 12.3], [10.353, 4.134, 16.087], [3.663, 10.276, 18.809], [7.361, 3.448, 15.956], [8.818, 6.451, 11.428], [1.417, 3.777, 15.028], [2.841, 8.529, 19.069], [0.671, 0.568, 14.244], [7.493, 8.251, 15.536], [10.102, 9.839, 15.016], [7.687, 3.748, 19.478], [7.781, 5.632, 17.784], [2.933, 1.296, 16.142], [8.302, 9.048, 18.153], [5.09, 5.426, 17.99], [6.059, 9.158, 15.955], [6.244, 2.132, 16.321]]}, "structure_after_r2SCAN": {"cell_angstrom": [10.5, 10.5, 29.0], "elements": "Si O O Si O O Si O O O O O O O O O O O Si Si O Si O O O O Si Si O O Si O O Si Si O Si O Si Si O O O O Si Si O O O O O O O Si Si O O O Si Si Si O O Si O O O Si O O O Si O Hf Hf O Hf O O O Hf O O Hf O O O O O O Hf Hf Hf O O O O Hf O Hf Hf O O Hf Hf O O Hf O Hf Hf O Hf O Hf O Hf O O O O O Hf O O Hf O O O Hf O O O O O O O O O O O Hf O Hf O Ti Ga O O O O O Ga O O Ti O Ti O O O O Ti O O Ti Ti", "tags": "11011001011100100110111101100100010001010000011110010010001101101000101011122212211221222112121122221112122112222112111122112212112121122122111211111111111111111111111", "positions_angstrom": [[4.225, 0.374, 11.519], [3.69, 6.491, 9.981], [6.627, 9.704, 5.473], [9.929, 0.871, 11.092], [5.915, 6.172, 11.663], [6.718, 4.893, 7.667], [4.509, 2.993, 8.38], [5.891, 2.904, 9.199], [7.6, 8.615, 7.765], [0.057, 0.838, 12.601], [3.651, 7.108, 12.526], [6.602, 9.346, 10.311], [5.556, 5.339, 5.33], [1.045, 4.351, 5.99], [4.063, 10.108, 10.064], [8.348, 3.036, 8.33], [1.243, 9.675, 5.604], [7.491, 4.523, 10.325], [10.312, 6.221, 10.953], [0.204, 8.68, 6.38], [3.362, 9.925, 12.512], [7.13, 10.14, 11.648], [2.15, 3.218, 13.418], [0.56, 7.507, 10.258], [4.457, 6.346, 7.449], [8.34, 0.624, 11.183], [4.282, 6.058, 11.467], [7.862, 9.688, 6.55], [9.864, 2.401, 6.293], [10.375, 4.949, 9.954], [4.021, 10.445, 8.489], [7.293, 3.114, 5.882], [2.915, 6.08, 5.356], [0.539, 3.469, 9.862], [3.371, 5.82, 8.512], [4.822, 3.277, 6.8], [7.117, 3.914, 8.91], [0.337, 10.281, 10.265], [1.555, 5.878, 6.246], [7.289, 6.035, 10.823], [3.652, 4.265, 8.929], [3.831, 10.454, 5.369], [1.917, 5.953, 7.827], [3.85, 1.557, 8.579], [6.113, 4.17, 6.328], [2.893, 3.276, 11.97], [7.028, 6.905, 9.495], [1.451, 7.857, 14.121], [5.771, 0.456, 12.013], [1.891, 1.73, 6.222], [5.171, 9.845, 7.508], [1.82, 3.486, 10.804], [8.015, 0.734, 7.038], [0.844, 2.901, 6.726], [0.483, 6.571, 13.774], [9.223, 9.119, 5.872], [2.683, 10.059, 7.654], [0.941, 3.118, 8.34], [-0.015, 8.858, 9.564], [7.476, 8.426, 9.333], [2.395, 0.167, 6.167], [9.48, 7.01, 13.992], [7.653, 9.234, 12.856], [8.362, 2.306, 6.859], [3.652, 1.881, 11.626], [4.749, 7.971, 5.45], [0.517, 7.113, 5.988], [4.431, 6.442, 5.835], [8.939, 8.707, 9.884], [0.293, 8.938, 7.987], [10.067, 2.327, 10.446], [5.069, 9.499, 5.909], [5.267, 8.369, 17.784], [6.256, 1.817, 19.575], [8.841, 0.118, 18.448], [3.431, 8.768, 21.898], [4.549, 7.02, 22.187], [5.914, 0.017, 23.66], [2.102, 3.257, 19.908], [3.43, 5.274, 21.899], [4.546, 0.019, 22.184], [0.987, 5.452, 14.822], [4.216, 1.675, 15.578], [7.212, 8.763, 23.288], [3.431, 1.771, 21.897], [10.043, 7.306, 19.931], [8.682, 5.266, 21.899], [5.958, 1.763, 21.701], [8.356, 0.013, 23.71], [2.062, 10.078, 14.847], [1.224, 8.647, 16.284], [1.964, 8.767, 23.292], [0.916, 5.446, 17.056], [3.107, 3.521, 23.711], [-0.162, 7.201, 16.907], [4.848, 3.499, 20.064], [8.356, 3.512, 23.709], [4.546, 3.522, 22.185], [8.361, 7.015, 23.716], [7.209, 1.762, 23.286], [0.786, 8.847, 19.682], [7.495, 1.516, 17.807], [2.082, 0.036, 19.95], [1.961, 1.769, 23.287], [3.744, 6.816, 18.198], [0.665, 3.52, 23.661], [8.683, 8.763, 21.898], [8.841, 6.79, 18.368], [0.951, 1.685, 15.41], [9.8, 7.015, 22.19], [9.796, 3.514, 22.186], [0.712, 8.758, 21.708], [7.211, 5.264, 23.288], [7.37, 6.904, 19.847], [6.392, 8.678, 19.587], [3.113, 7.022, 23.718], [1.062, 1.692, 19.532], [5.054, 2.162, 17.967], [3.908, 4.541, 11.893], [4.873, -0.132, 19.854], [5.96, 8.761, 21.704], [5.919, 7.015, 23.661], [3.404, 3.571, 18.478], [9.884, 2.034, 18.433], [5.915, 3.518, 23.659], [1.961, 5.27, 23.291], [2.388, 1.772, 17.877], [0.708, 1.763, 21.703], [6.399, 0.075, 15.91], [8.613, 3.531, 17.523], [5.959, 5.265, 21.703], [2.34, 5.389, 18.508], [0.709, 5.263, 21.705], [9.96, 5.009, 18.372], [2.952, 9.871, 17.077], [3.107, 0.021, 23.71], [8.681, 1.762, 21.895], [2.376, 3.899, 16.37], [0.67, 7.014, 23.666], [0.665, 0.019, 23.66], [4.492, 8.534, 14.842], [6.255, 5.17, 19.522], [4.842, 6.995, 19.986], [9.797, 0.014, 22.186], [2.426, 7.111, 16.613], [3.229, 8.491, 13.584], [8.504, 8.482, 14.259], [0.234, 9.649, 17.813], [7.371, 0.046, 19.866], [10.022, -0.008, 20.098], [0.686, 5.955, 12.291], [10.173, 3.847, 16.151], [3.42, 9.924, 18.864], [7.168, 3.152, 16.013], [8.749, 6.447, 11.406], [1.267, 3.568, 15.019], [2.58, 8.201, 19.129], [0.489, 0.342, 14.259], [7.27, 7.962, 15.491], [9.886, 9.64, 15.026], [7.451, 3.452, 19.542], [7.537, 5.333, 17.831], [2.722, 1.027, 16.184], [8.012, 8.756, 18.169], [4.85, 5.123, 18.04], [5.871, 8.873, 16.016], [6.042, 1.841, 16.383]]}, "run_times": ["melt and quench of 2 cells with the learned potential PET-MAD, 64 runs (167 atoms): 2,525 to 5,817 s each on 4 vCPUs (AMD EPYC, Intel Xeon).", "r²SCAN relaxation, 128 runs (167 atoms): 104 to 1,191 s each on 16 vCPUs (AMD EPYC, Intel Xeon).", "HSE06 single point, 4 runs (167 atoms): 773 to 1,158 s each on 16 vCPUs (Intel Xeon)."]}